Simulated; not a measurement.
{"formula": "La5IrSb2", "space_group": "Pnma", "property": "Bader charges", "method": {"name": "r²SCAN+rVV10, with Bader's analysis of the density", "program": "our DFT code", "known_error": "In our tests on over 100 crystals, our DFT code's and VASP's mean charges of an element differed by 0.01 e in the median, and by about 0.3 e at most, in perchlorates, where our DFT code's match a calculation with all the electrons."}, "notes": ["Sites are numbered by element in the order of the structure's list, and are given only where an element's atoms differ by 0.05 e or more.", "A Bader charge is not an oxidation state: in a salt it's usually smaller, and in an alloy it also counts how the atoms share the space.", "Our own script averages the atoms' charges, and gives any maximum of the density on a bond between two like atoms of a non-metal or metalloid to those atoms.", "Electrons between the atoms, as in an electride, count as an atom's unless the density has a maximum there.", "The values leave out spin–orbit coupling."], "structure": {"cell": {"a": 12.885, "b": 9.231, "c": 8.345}, "sites": [["La", "4c", 0.0037, 0.25, 0.0514], ["La", "4c", 0.1997, 0.25, 0.6245], ["La", "4c", 0.2944, 0.25, 0.152], ["La", "8d", 0.0641, 0.5396, 0.3145], ["Ir", "4c", 0.0123, 0.25, 0.4306], ["Sb", "8d", 0.1721, 0.0074, 0.9237]], "relaxed_in": "r²SCAN+rVV10", "starting_structure": "a calculated one from the Alexandria database"}, "values": {"mean_charges_e": {"La": 1.18, "Ir": -2.35, "Sb": -1.78}, "charges_of_unlike_sites_e": {"La1": 1.08, "La2": 1.28, "La3": 1.35, "La4": 1.1}, "mean_basin_volumes_Å3": {"La": 26.1, "Ir": 35.1, "Sb": 41.2}}, "ground_state": {"method": "r²SCAN+rVV10", "program": "our DFT code", "energy_above_hull_meV_per_atom": 0, "magnetic_order": "none"}, "run_times": {"this_property": ["Our DFT code, r²SCAN+rVV10 single point with Bader charges (32 atoms, 96 k-points): 76 s on 16 vCPUs (Intel Xeon)."]}}